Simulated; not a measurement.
{"formula": "FeSb2O4", "space_group": "P4_2/mbc", "property": "refractive index and optical absorption", "method": {"name": "r²SCAN+U by independent particles, moved to HSE06's gap, without excitons, local fields, phonons or spin–orbit coupling", "program": "dft", "known_error": "We have no test on magnets, and in our tests on 54 other crystals with direct gaps over 1.2 eV, it missed the refractive index measured below the gap by 3% on average."}, "notes": ["Those differ slightly, which adds to the error of any difference between the runs, and can by itself fail a check.", "In a magnet one shift for all transitions is crude, and those within an ion's own shell, which colour many such crystals, are missing. If p, d or f levels of Sb form a band edge, spin–orbit coupling mixes them, which can brighten a weak or forbidden transition, though not one that parity forbids, and can shrink the spread between polarisations.", "The onsets share the error of HSE06's gap. In our tests on 44 magnetic insulators of 3d metals, HSE06 missed the measured gap, mostly an edge of absorption, by 0.7 eV on average, and was usually too wide.", "The remaining notes are on the crystal's structure and ground state.", "In our tests on oxides, the gap in r²SCAN with a U missed measured ones by 0.5 eV on average, and was about as often too wide as too narrow.", "r²SCAN+U can choose the wrong magnetic order, or give one to a crystal that really has none."], "caution": "Some of these results are doubtful; see the notes after them.", "structure": {"cell": {"a": 8.694, "c": 5.916}, "sites": [["Fe", "4d", 0, 0.5, 0.25], ["Sb", "8h", 0.1661, 0.1768, 0], ["O", "8g", 0.1793, 0.6793, 0.25], ["O", "8h", 0.1398, 0.3987, 0]], "relaxed_in": "r²SCAN+U (U = 2.5 eV on Fe)", "starting_structure": "a measured one from the Crystallography Open Database"}, "values": {"refractive_index_at_long_wavelengths": 2.14, "electronic_permittivity": 4.58, "refractive_index_at_589_nm": 2.26, "refractive_index_at_589_nm_by_polarisation": {"across c": 2.25, "along c": 2.28}, "birefringence_at_long_wavelengths": 0.043, "birefringence_at_589_nm": 0.029, "abbe_number": null, "onset_of_direct_absorption_at_1_per_μm_eV": 2.24, "onset_above_band_gap_eV": 0.29, "onset_of_direct_absorption_at_10_per_μm_eV": 3.77, "direct_absorption_at_589_nm_per_μm": 0.19, "efficiency_of_an_ideal_solar_cell_0.5_μm_thick_by_direct_absorption_percent": 10.9}, "ground_state": {"method": "r²SCAN+U", "program": "dft", "energy_above_hull_meV_per_atom": 0, "magnetic_order": "antiferromagnetic"}, "notes_on_the_results": {"notes": ["Every transition is moved up by 0.35 eV, which makes the least direct gap 1.95 eV, as in HSE06. That is also its band gap.", "The transition across r²SCAN+U's least direct gap, at Γ, is forbidden or nearly so: its Kane energy 2|p|²/m is under 0.01 eV. The first transition at that point whose mean Kane energy is 1 eV or more lies 2.17 eV higher.", "Some polarisation reaches 1 per μm at 2.21 eV, but from 2.33 to 2.65 eV none does, and only at 2.89 eV do they all. By axis, it is first reached at 2.21 eV across c and 2.89 eV along c. In between, the strongest absorption falls back to 0.45 per μm, at 2.44 eV.", "Up to 9 eV, the mean ε₂, smoothed, has a peak of 5.4 at 5.0 eV.", "Light of 589 nm lies above the direct gap, so the index there is the real part of a complex one, which we haven't tested and which can change fast with the wavelength. The mean index rises by 0.0883 from 656 to 486 nm, for an Abbe number of 14.3, which doesn't count, since the crystal absorbs at or near those wavelengths.", "Sunlight (AM1.5G) offers 15.7 mA/cm² above the band gap of 1.95 eV, of which a film 500 nm thick on a mirror, with no reflection at its front, absorbs 7.2. With only the radiative loss of a perfect absorber with that gap, a film's efficiency would be 10.9%.", "A weaker band lies below the main absorption, and the onset at 1 per μm may be either's."]}, "run_times": {"this_property": ["HSE06 single point (28 atoms, 16 k-points, spin-polarised): 63 s on 16 vCPUs (AMD EPYC).", "PBEsol+U single point, 2 runs (28 atoms, 8 k-points, spin-polarised): 14 to 17 s each on 4 vCPUs (AMD EPYC).", "PBEsol+U search for the lowest filling of the orbitals (28 atoms, 8 k-points, spin-polarised, light settings): 50 s on 4 vCPUs (AMD EPYC).", "HSE06 single point (28 atoms, 16 k-points, spin-polarised): 3.2 min on 16 vCPUs (AMD EPYC).", "r²SCAN+U single point with independent-particle optics, 2 runs (28 atoms, 90 k-points, spin-polarised): 82 s (1 k-point for the optics, 62 empty bands) and 17 min (112 empty bands) on 16 vCPUs (AMD EPYC).", "Together these used 6.2 vCPU-hours."]}}